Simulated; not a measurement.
{"formula": "Ca3CdN", "space_group": "Pm-3m", "property": "magnetic ground state among collinear orders", "method": {"name": "r²SCAN", "program": "dft", "known_error": "On insulators without a U in our tests, it told rightly whether a magnet has a net moment or is an antiferromagnet in 124 of 135, missed measured ordered moments by 0.4 μB on average, and gave an order to 9 of 22 that really have none. Its competing phases and elements may have used any of our builds. Put on one zero, their energies agreed within 0.13 meV per atom in nine of ten, but about one magnetic run in fifty ended in another state."}, "notes": ["The moments are spins alone, and a site's is that within a sphere whose radius is about 0.4 of its atom's shortest bond."], "caution": "Some of these results are doubtful; see the notes after them.", "values": {"magnetic_order": "antiferromagnetic", "kind_of_order_is_decided_in_this_method": true, "net_moment_μB_per_formula_unit": 0.0, "site_moments_μB": {"Cd": [0.39, -0.39]}, "list_of_orders": [{"order": "the ground state's order (spins opposed in all of the Cd–Cd pairs at 4.92 Å)", "energy_meV_per_magnetic_atom": -113}, {"order": "spins opposed in 2/3 of the Cd–Cd pairs at 4.92 Å", "energy_meV_per_magnetic_atom": -82}, {"order": "spins opposed in 1/3 of the Cd–Cd pairs at 4.92 Å (0.2 μB on Cd)", "energy_meV_per_magnetic_atom": -39}, {"order": "parallel spins (0.1 μB on Cd)", "energy_meV_per_magnetic_atom": -8.4}, {"order": "no moments", "energy_meV_per_magnetic_atom": 0}]}, "structure": {"cell": {"a": 4.923}, "sites": [["Ca", "3c", 0, 0.5, 0.5], ["Cd", "1a", 0, 0, 0], ["N", "1b", 0.5, 0.5, 0.5]], "relaxed_in": "r²SCAN", "starting_structure": "a calculated one from the Alexandria database"}, "ground_state": {"method": "r²SCAN", "program": "dft", "energy_above_hull_meV_per_atom": 7}, "notes_on_the_results": {"notes": ["By their coarse meshes of k-points, the list's energies can be several meV off.", "Spins are opposed in all of the Cd–Cd pairs at 4.92 Å and in none at 6.96 Å. The spins form alternating (111) layers, 2.8 Å apart.", "This is the lowest state found from seven collinear starts. The list's distances and energies, per Cd, are from rougher runs with fewer k-points, on the structure relaxed from parallel spins. With the full k-points, and relaxed only where that promised a gain, this state lies 97 meV per Cd below the state without moments. Relaxing this order promised next to no gain, so its structure is the one to which the parallel start relaxed. In the list, the states at −82, −39, −8.4 and 0 are metals.", "In r²SCAN, a gap as narrow as this crystal's is often half the real one, or less."]}}